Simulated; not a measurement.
{"material": "amorphous Zr₀.₉Ga₀.₁O₁.₉₅ on 4H-SiC", "family": "amorphous insulators on GaN and silicon carbide", "design": {"channel": "4H-SiC", "host": "Zr", "guest": "Ga", "share": 0.1, "nitrogen": 0}, "what": "one periodic stack of amorphous Zr₀.₉Ga₀.₁O₁.₉₅ and 4H-SiC(0001), with two interfaces", "formula": "Ga4Zr31C120H24O80Si120", "method": "Quenched from the melt with the learned potential PET-MAD, and partly relaxed in r²SCAN with the channel's inner planes held. The barriers use this stack's line-up, HSE06 edges for the channel, and dielectric-dependent PBE0 edges for the vibrating glass. The channel is two mirrored halves, whose backs are capped with hydrogen and face each other across a gap.", "check_against_measurements": {"summary": "Barriers for holes were compared with 18 photoemission values from three groups, mostly of simple oxides on GaN. A change of insulator within one group's values was 0.63 eV off, against 1.03 eV for predicting no change, but among the metal oxides alone it was hardly better than predicting no change. Barriers for electrons failed the same check (1.6 eV off, no better than no change), and oxynitrides, the interface's own dipole and the other properties are unchecked.", "properties": {"barrier for holes": {"bar": "missed, with an error in a change of 0.63 eV, where 0.5 was allowed and predicting no change gives 1.03", "least_change_taken_as_resolved": "0.65 eV"}}, "failed": {"barrier for electrons": "an error in a change of 1.63 eV, against a bar of 0.50 and 1.60 for predicting no change"}}, "known_limit": "Against 12 measured cases on GaN and SiC, ten of this method's conduction edges were within about 0.8 eV, as often high as low. MgO's was about 3 eV too low, and that of an oxide of Al and Ti 1.5 eV too high. So a change in the barrier for electrons between insulators was no better than predicting none.", "caveats": ["By our own rule, a cell is partly crystallised if its cations' strongest Bragg peak is over half a perfect crystal's. Glassy ones have 0.15 to 0.4 of it, and some lie between.", "The hybrid's gaps of these glasses can miss those of real films by about 2 eV either way. Silica's is 9.9 eV against a measured 8.9 (Afanas'ev and Stesmans, 2000), and MgO's barriers on GaN are 2.3 eV for holes and 0.1 for electrons, against a measured 1.2 and 2.8 (Supardan and colleagues, 2019)."], "quench_ps": 13.8, "partly_crystallised": false, "strongest_bragg_peak_of_the_cations": 0.194, "barriers_ev": {"electrons": 0.225, "holes": 2.284}, "r2scan_gap_at_one_k_point_ev": 2.462, "largest_force_left_ev_angstrom": 0.111, "structure_from_learned_potential": {"lattice_angstrom": [[9.228, 5.328, 0.0], [-9.228, 5.328, 0.0], [0.0, 0.0, 45.112]], "sites_fractional": [["Si", 0.9973, 0.5053, 0.6083], ["Si", 0.1693, 0.8382, 0.6071], ["Si", 0.0003, 0.0024, 0.6077], ["Si", 0.1662, 0.338, 0.6087], ["Si", 0.333, 0.6705, 0.6066], ["Si", 0.3334, 0.1664, 0.6077], ["Si", 0.4983, 0.5052, 0.609], ["Si", 0.6695, 0.8393, 0.6063], ["Si", 0.5031, 0.0026, 0.6066], ["Si", 0.6664, 0.3418, 0.6094], ["Si", 0.8356, 0.6742, 0.6071], ["Si", 0.8365, 0.1712, 0.6094], ["C", 0.165, 0.6686, 0.5938], ["C", 0.336, 0.0035, 0.5928], ["C", 0.1678, 0.1704, 0.5947], ["C", 0.3331, 0.5026, 0.5939], ["C", 0.5013, 0.8357, 0.5926], ["C", 0.4989, 0.3375, 0.5948], ["C", 0.6658, 0.6693, 0.594], ["C", 0.8352, 0.0055, 0.5934], ["C", 0.6701, 0.1743, 0.5953], ["C", 0.8323, 0.5045, 0.5939], ["C", 0.0021, 0.8377, 0.5933], ["C", 0.9999, 0.3383, 0.5945], ["Si", 0.1659, 0.6665, 0.5518], ["Si", 0.3337, 0.0007, 0.5515], ["Si", 0.1668, 0.1674, 0.5522], ["Si", 0.3333, 0.5, 0.5519], ["Si", 0.5002, 0.8336, 0.5513], ["Si", 0.4999, 0.3342, 0.5523], ["Si", 0.6661, 0.6666, 0.5519], ["Si", 0.8337, 0.0013, 0.5518], ["Si", 0.6678, 0.1686, 0.5525], ["Si", 0.8331, 0.5003, 0.552], ["Si", 0.0003, 0.8341, 0.5517], ["Si", 0.9998, 0.3341, 0.5523], ["C", 0.1667, 0.5, 0.5378], ["C", 0.3333, 0.8333, 0.5378], ["C", 0.1667, 1.0, 0.5378], ["C", 0.3333, 0.3333, 0.5378], ["C", 0.5, 0.6667, 0.5378], ["C", 0.5, 0.1667, 0.5378], ["C", 0.6667, 0.5, 0.5378], ["C", 0.8333, 0.8333, 0.5378], ["C", 0.6667, 1.0, 0.5378], ["C", 0.8333, 0.3333, 0.5378], ["C", 0.0, 0.6667, 0.5378], ["C", 0.0, 0.1667, 0.5378], ["Si", 0.1667, 0.5, 0.4958], ["Si", 0.3333, 0.8333, 0.4958], ["Si", 0.1667, 1.0, 0.4958], ["Si", 0.3333, 0.3333, 0.4958], ["Si", 0.5, 0.6667, 0.4958], ["Si", 0.5, 0.1667, 0.4958], ["Si", 0.6667, 0.5, 0.4958], ["Si", 0.8333, 0.8333, 0.4958], ["Si", 0.6667, 1.0, 0.4958], ["Si", 0.8333, 0.3333, 0.4958], ["Si", 0.0, 0.6667, 0.4958], ["Si", 0.0, 0.1667, 0.4958], ["C", 0.1667, 0.6667, 0.4819], ["C", 0.3333, 0.0, 0.4819], ["C", 0.1667, 0.1667, 0.4819], ["C", 0.3333, 0.5, 0.4819], ["C", 0.5, 0.8333, 0.4819], ["C", 0.5, 0.3333, 0.4819], ["C", 0.6667, 0.6667, 0.4819], ["C", 0.8333, 0.0, 0.4819], ["C", 0.6667, 0.1667, 0.4819], ["C", 0.8333, 0.5, 0.4819], ["C", 0.0, 0.8333, 0.4819], ["C", 0.0, 0.3333, 0.4819], ["Si", 0.1667, 0.6667, 0.44], ["Si", 0.3333, 0.0, 0.44], ["Si", 0.1667, 0.1667, 0.44], ["Si", 0.3333, 0.5, 0.44], ["Si", 0.5, 0.8333, 0.44], ["Si", 0.5, 0.3333, 0.44], ["Si", 0.6667, 0.6667, 0.44], ["Si", 0.8333, 0.0, 0.44], ["Si", 0.6667, 0.1667, 0.44], ["Si", 0.8333, 0.5, 0.44], ["Si", 0.0, 0.8333, 0.44], ["Si", 0.0, 0.3333, 0.44], ["C", 1.0, 0.5, 0.4262], ["C", 0.1667, 0.8333, 0.4262], ["C", 0.0, 0.0, 0.4262], ["C", 0.1667, 0.3333, 0.4262], ["C", 0.3333, 0.6667, 0.4262], ["C", 0.3333, 0.1667, 0.4262], ["C", 0.5, 0.5, 0.4262], ["C", 0.6667, 0.8333, 0.4262], ["C", 0.5, 1.0, 0.4262], ["C", 0.6667, 0.3333, 0.4262], ["C", 0.8333, 0.6667, 0.4262], ["C", 0.8333, 0.1667, 0.4262], ["Si", 1.0, 0.5, 0.3842], ["Si", 0.1667, 0.8333, 0.3842], ["Si", 0.0, 0.0, 0.3842], ["Si", 0.1667, 0.3333, 0.3842], ["Si", 0.3333, 0.6667, 0.3842], ["Si", 0.3333, 0.1667, 0.3842], ["Si", 0.5, 0.5, 0.3842], ["Si", 0.6667, 0.8333, 0.3842], ["Si", 0.5, 1.0, 0.3842], ["Si", 0.6667, 0.3333, 0.3842], ["Si", 0.8333, 0.6667, 0.3842], ["Si", 0.8333, 0.1667, 0.3842], ["C", 0.1667, 0.6667, 0.3702], ["C", 0.3333, 0.0, 0.3702], ["C", 0.1667, 0.1667, 0.3702], ["C", 0.3333, 0.5, 0.3702], ["C", 0.5, 0.8333, 0.3702], ["C", 0.5, 0.3333, 0.3702], ["C", 0.6667, 0.6667, 0.3702], ["C", 0.8333, 0.0, 0.3702], ["C", 0.6667, 0.1667, 0.3702], ["C", 0.8333, 0.5, 0.3702], ["C", 0.0, 0.8333, 0.3702], ["C", 0.0, 0.3333, 0.3702], ["H", 0.1667, 0.6667, 0.3465], ["H", 0.3333, 0.0, 0.3465], ["H", 0.1667, 0.1667, 0.3465], ["H", 0.3333, 0.5, 0.3465], ["H", 0.5, 0.8333, 0.3465], ["H", 0.5, 0.3333, 0.3465], ["H", 0.6667, 0.6667, 0.3465], ["H", 0.8333, 0.0, 0.3465], ["H", 0.6667, 0.1667, 0.3465], ["H", 0.8333, 0.5, 0.3465], ["H", 0.0, 0.8333, 0.3465], ["H", 0.0, 0.3333, 0.3465], ["Si", 0.0006, 0.4999, 0.0008], ["Si", 0.1696, 0.8389, 0.0019], ["Si", 0.9984, 1.0, 0.0005], ["Si", 0.1681, 0.3315, 0.0004], ["Si", 0.3307, 0.6646, 0.9964], ["Si", 0.3348, 0.1704, 0.0], ["Si", 0.5018, 0.4988, 0.9997], ["Si", 0.6631, 0.8307, 0.9999], ["Si", 0.5049, 0.0002, 0.9992], ["Si", 0.6678, 0.3337, 0.001], ["Si", 0.8337, 0.6688, 0.0011], ["Si", 0.8362, 0.168, 0.9981], ["C", 0.1677, 0.6682, 0.0132], ["C", 0.3386, 0.0043, 0.0134], ["C", 0.1669, 0.1658, 0.0146], ["C", 0.3347, 0.5008, 0.0128], ["C", 0.4968, 0.8301, 0.0131], ["C", 0.5009, 0.3338, 0.0142], ["C", 0.6662, 0.6665, 0.0139], ["C", 0.8305, 0.9992, 0.0131], ["C", 0.67, 0.1672, 0.0135], ["C", 0.8347, 0.5017, 0.0142], ["C", 0.0002, 0.8342, 0.0149], ["C", 0.0012, 0.3332, 0.0136], ["Si", 0.1674, 0.6668, 0.0555], ["Si", 0.3347, 0.0012, 0.0556], ["Si", 0.1668, 0.1666, 0.056], ["Si", 0.3338, 0.5007, 0.0551], ["Si", 0.4989, 0.8322, 0.0552], ["Si", 0.4997, 0.3333, 0.0559], ["Si", 0.6663, 0.6667, 0.0558], ["Si", 0.8325, 0.0001, 0.0554], ["Si", 0.6674, 0.1664, 0.0555], ["Si", 0.8338, 0.5004, 0.056], ["Si", 0.9998, 0.8335, 0.0563], ["Si", 0.9999, 0.3329, 0.0556], ["C", 0.1667, 0.5, 0.0696], ["C", 0.3333, 0.8333, 0.0696], ["C", 0.1667, 1.0, 0.0696], ["C", 0.3333, 0.3333, 0.0696], ["C", 0.5, 0.6667, 0.0696], ["C", 0.5, 0.1667, 0.0696], ["C", 0.6667, 0.5, 0.0696], ["C", 0.8333, 0.8333, 0.0696], ["C", 0.6667, 1.0, 0.0696], ["C", 0.8333, 0.3333, 0.0696], ["C", 0.0, 0.6667, 0.0696], ["C", 0.0, 0.1667, 0.0696], ["Si", 0.1667, 0.5, 0.1116], ["Si", 0.3333, 0.8333, 0.1116], ["Si", 0.1667, 1.0, 0.1116], ["Si", 0.3333, 0.3333, 0.1116], ["Si", 0.5, 0.6667, 0.1116], ["Si", 0.5, 0.1667, 0.1116], ["Si", 0.6667, 0.5, 0.1116], ["Si", 0.8333, 0.8333, 0.1116], ["Si", 0.6667, 1.0, 0.1116], ["Si", 0.8333, 0.3333, 0.1116], ["Si", 0.0, 0.6667, 0.1116], ["Si", 0.0, 0.1667, 0.1116], ["C", 0.1667, 0.6667, 0.1256], ["C", 0.3333, 0.0, 0.1256], ["C", 0.1667, 0.1667, 0.1256], ["C", 0.3333, 0.5, 0.1256], ["C", 0.5, 0.8333, 0.1256], ["C", 0.5, 0.3333, 0.1256], ["C", 0.6667, 0.6667, 0.1256], ["C", 0.8333, 0.0, 0.1256], ["C", 0.6667, 0.1667, 0.1256], ["C", 0.8333, 0.5, 0.1256], ["C", 0.0, 0.8333, 0.1256], ["C", 0.0, 0.3333, 0.1256], ["Si", 0.1667, 0.6667, 0.1675], ["Si", 0.3333, 0.0, 0.1675], ["Si", 0.1667, 0.1667, 0.1675], ["Si", 0.3333, 0.5, 0.1675], ["Si", 0.5, 0.8333, 0.1675], ["Si", 0.5, 0.3333, 0.1675], ["Si", 0.6667, 0.6667, 0.1675], ["Si", 0.8333, 0.0, 0.1675], ["Si", 0.6667, 0.1667, 0.1675], ["Si", 0.8333, 0.5, 0.1675], ["Si", 0.0, 0.8333, 0.1675], ["Si", 0.0, 0.3333, 0.1675], ["C", 1.0, 0.5, 0.1813], ["C", 0.1667, 0.8333, 0.1813], ["C", 0.0, 0.0, 0.1813], ["C", 0.1667, 0.3333, 0.1813], ["C", 0.3333, 0.6667, 0.1813], ["C", 0.3333, 0.1667, 0.1813], ["C", 0.5, 0.5, 0.1813], ["C", 0.6667, 0.8333, 0.1813], ["C", 0.5, 1.0, 0.1813], ["C", 0.6667, 0.3333, 0.1813], ["C", 0.8333, 0.6667, 0.1813], ["C", 0.8333, 0.1667, 0.1813], ["Si", 1.0, 0.5, 0.2233], ["Si", 0.1667, 0.8333, 0.2233], ["Si", 0.0, 0.0, 0.2233], ["Si", 0.1667, 0.3333, 0.2233], ["Si", 0.3333, 0.6667, 0.2233], ["Si", 0.3333, 0.1667, 0.2233], ["Si", 0.5, 0.5, 0.2233], ["Si", 0.6667, 0.8333, 0.2233], ["Si", 0.5, 1.0, 0.2233], ["Si", 0.6667, 0.3333, 0.2233], ["Si", 0.8333, 0.6667, 0.2233], ["Si", 0.8333, 0.1667, 0.2233], ["C", 0.1667, 0.6667, 0.2372], ["C", 0.3333, 0.0, 0.2372], ["C", 0.1667, 0.1667, 0.2372], ["C", 0.3333, 0.5, 0.2372], ["C", 0.5, 0.8333, 0.2372], ["C", 0.5, 0.3333, 0.2372], ["C", 0.6667, 0.6667, 0.2372], ["C", 0.8333, 0.0, 0.2372], ["C", 0.6667, 0.1667, 0.2372], ["C", 0.8333, 0.5, 0.2372], ["C", 0.0, 0.8333, 0.2372], ["C", 0.0, 0.3333, 0.2372], ["H", 0.1667, 0.6667, 0.261], ["H", 0.3333, 0.0, 0.261], ["H", 0.1667, 0.1667, 0.261], ["H", 0.3333, 0.5, 0.261], ["H", 0.5, 0.8333, 0.261], ["H", 0.5, 0.3333, 0.261], ["H", 0.6667, 0.6667, 0.261], ["H", 0.8333, 0.0, 0.261], ["H", 0.6667, 0.1667, 0.261], ["H", 0.8333, 0.5, 0.261], ["H", 0.0, 0.8333, 0.261], ["H", 0.0, 0.3333, 0.261], ["O", 0.6756, 0.8454, 0.643], ["O", 0.8549, 0.6723, 0.7126], ["O", 0.5834, 0.249, 0.8167], ["O", 0.1619, 0.3471, 0.6448], ["O", 0.2105, 0.1455, 0.9121], ["O", 0.7287, 0.8549, 0.8296], ["Zr", 0.8681, 0.0181, 0.6737], ["Zr", 0.7048, 0.3536, 0.9228], ["O", 0.4736, 0.162, 0.6929], ["Zr", 0.0472, 0.3908, 0.6755], ["O", 0.6227, 0.4454, 0.7009], ["O", 0.8322, 0.6724, 0.9643], ["Zr", 0.1711, 0.3862, 0.8654], ["O", 0.1982, 0.862, 0.7025], ["O", 0.3173, 0.6589, 0.9604], ["O", 0.3728, 0.7157, 0.7522], ["O", 0.1862, 0.4158, 0.9145], ["Zr", 0.67, 0.6768, 0.9339], ["O", 0.4646, 0.4849, 0.7569], ["Zr", 0.5006, 0.3688, 0.7883], ["O", 0.6639, 0.3673, 0.646], ["O", 0.572, 0.488, 0.8283], ["O", 0.2959, 0.6111, 0.8714], ["Ga", 0.1554, 0.0198, 0.9448], ["O", 0.7247, 0.3767, 0.8708], ["Zr", 0.9613, 0.5925, 0.8713], ["O", 0.1675, 0.8546, 0.9655], ["O", 0.1615, 0.7975, 0.8624], ["O", 0.3401, 0.6751, 0.6426], ["O", 0.8954, 0.3452, 0.9121], ["Zr", 0.1833, 0.0005, 0.8772], ["O", 0.1166, 0.6326, 0.9085], ["O", 0.5743, 0.2714, 0.7573], ["O", 0.4942, 0.6234, 0.7096], ["O", 0.6879, 0.0087, 0.8696], ["O", 0.1127, 0.5551, 0.7953], ["O", 0.2532, 0.9242, 0.8002], ["O", 0.1604, 0.0363, 0.7523], ["O", 0.9911, 0.9971, 0.6436], ["O", 0.3349, 0.3409, 0.8722], ["Zr", 0.8082, 0.2296, 0.8727], ["Zr", 0.6582, 0.6188, 0.735], ["O", 0.3975, 0.7894, 0.8223], ["O", 0.6715, 0.3387, 0.9651], ["O", 0.1561, 0.3427, 0.8229], ["Zr", 0.022, 0.6856, 0.9385], ["O", 0.6415, 0.148, 0.9091], ["Ga", 0.3176, 0.5312, 0.7334], ["O", 0.0795, 0.729, 0.7599], ["O", 0.5258, 0.3562, 0.9083], ["O", 0.5108, 0.4959, 0.9632], ["O", 0.34, 0.1589, 0.6447], ["O", 0.8576, 0.3584, 0.7716], ["Zr", 0.1417, 0.0207, 0.7984], ["Zr", 0.7672, 0.6827, 0.8244], ["O", 0.5243, 0.998, 0.9634], ["O", 0.8367, 0.58, 0.9124], ["Zr", 0.665, 0.1779, 0.7864], ["Zr", 0.9268, 0.5665, 0.782], ["O", 0.3258, 0.1774, 0.9634], ["Zr", 0.5695, 0.8826, 0.7329], ["O", 0.916, 0.8508, 0.7948], ["O", 0.2895, 0.2894, 0.705], ["O", 0.8389, 0.678, 0.6433], ["O", 0.4371, 0.8329, 0.9076], ["O", 0.8258, 0.1636, 0.8109], ["O", 0.5988, 0.9637, 0.7793], ["Ga", 0.3102, 0.6299, 0.9183], ["O", 0.5046, 0.993, 0.6423], ["Zr", 0.3472, 0.9626, 0.6709], ["O", 0.4444, 0.8571, 0.695], ["Zr", 0.0517, 0.849, 0.7266], ["O", 0.4735, 0.5867, 0.9157], ["O", 0.0009, 0.4986, 0.9638], ["O", 0.311, 0.2234, 0.8022], ["O", 0.0747, 0.8724, 0.914], ["O", 0.4901, 0.5089, 0.6464], ["O", 0.1651, 0.3735, 0.7534], ["Zr", 0.4344, 0.3279, 0.6746], ["O", 0.9846, 0.1192, 0.7729], ["O", 0.982, 0.5063, 0.6456], ["O", 0.6528, 0.818, 0.9629], ["O", 0.9095, 0.6034, 0.8251], ["O", 0.8535, 0.3912, 0.6976], ["Zr", 0.6208, 0.9699, 0.9284], ["O", 0.9691, 0.1749, 0.8755], ["Zr", 0.3459, 0.3558, 0.9276], ["Zr", 0.1096, 0.1776, 0.7299], ["O", 0.2042, 0.5185, 0.7005], ["O", 0.6953, 0.8789, 0.6982], ["O", 0.732, 0.5648, 0.7751], ["O", 0.3912, 0.0893, 0.8656], ["O", 0.1841, 0.8491, 0.6427], ["Zr", 0.5013, 0.7317, 0.6709], ["O", 0.0626, 0.0129, 0.8454], ["O", 0.8496, 0.1773, 0.9614], ["O", 0.8404, 0.7383, 0.8651], ["O", 0.6993, 0.81, 0.7548], ["O", 0.991, 0.9843, 0.7068], ["Zr", 0.5062, 0.3121, 0.8605], ["O", 0.8505, 0.1708, 0.646], ["O", 0.9986, 0.9979, 0.9647], ["O", 0.6756, 0.1029, 0.732], ["O", 0.9755, 0.207, 0.7], ["Ga", 0.0164, 0.3416, 0.9422], ["Zr", 0.3614, 0.8161, 0.8629], ["Zr", 0.2763, 0.7558, 0.7869], ["O", 0.9914, 0.4311, 0.8573], ["Zr", 0.839, 0.947, 0.8692], ["O", 0.7494, 0.8683, 0.9106], ["Zr", 0.818, 0.535, 0.6732], ["Zr", 0.6536, 0.2621, 0.7166], ["O", 0.1655, 0.3265, 0.964], ["Zr", 0.7915, 0.9593, 0.7901], ["Zr", 0.0352, 0.3276, 0.7902]]}, "structure_after_r2scan": {"lattice_angstrom": [[9.228, 5.328, 0.0], [-9.228, 5.328, 0.0], [0.0, 0.0, 45.112]], "sites_fractional": [["Si", 0.9968, 0.5023, 0.6081], ["Si", 0.1688, 0.8362, 0.607], ["Si", 0.9999, 0.9998, 0.6072], ["Si", 0.1657, 0.3357, 0.6084], ["Si", 0.3331, 0.669, 0.6065], ["Si", 0.3321, 0.1643, 0.6072], ["Si", 0.4976, 0.5026, 0.6085], ["Si", 0.6686, 0.8367, 0.6058], ["Si", 0.5025, 0.0009, 0.6065], ["Si", 0.6648, 0.3383, 0.609], ["Si", 0.8349, 0.6709, 0.6072], ["Si", 0.8358, 0.1679, 0.6092], ["C", 0.1648, 0.6667, 0.5939], ["C", 0.3354, 0.0016, 0.5928], ["C", 0.1668, 0.1684, 0.5943], ["C", 0.3327, 0.5011, 0.5938], ["C", 0.5009, 0.8344, 0.5925], ["C", 0.4981, 0.3353, 0.5946], ["C", 0.6658, 0.6671, 0.594], ["C", 0.8345, 0.0029, 0.5932], ["C", 0.6696, 0.1718, 0.5953], ["C", 0.8318, 0.5019, 0.5939], ["C", 0.0013, 0.835, 0.5933], ["C", 0.9992, 0.3358, 0.5945], ["Si", 0.1659, 0.6662, 0.5518], ["Si", 0.3336, 0.0003, 0.5515], ["Si", 0.1667, 0.167, 0.5521], ["Si", 0.3332, 0.4998, 0.5519], ["Si", 0.5001, 0.8334, 0.5512], ["Si", 0.4996, 0.3337, 0.5522], ["Si", 0.6661, 0.6662, 0.5518], ["Si", 0.8335, 0.0009, 0.5516], ["Si", 0.6677, 0.1681, 0.5524], ["Si", 0.833, 0.4999, 0.5519], ["Si", 0.0002, 0.8335, 0.5517], ["Si", 0.9996, 0.3337, 0.5522], ["C", 0.1667, 0.5, 0.5378], ["C", 0.3333, 0.8333, 0.5378], ["C", 0.1667, 1.0, 0.5378], ["C", 0.3333, 0.3333, 0.5378], ["C", 0.5, 0.6667, 0.5378], ["C", 0.5, 0.1667, 0.5378], ["C", 0.6667, 0.5, 0.5378], ["C", 0.8333, 0.8333, 0.5378], ["C", 0.6667, 1.0, 0.5378], ["C", 0.8333, 0.3333, 0.5378], ["C", 0.0, 0.6667, 0.5378], ["C", 0.0, 0.1667, 0.5378], ["Si", 0.1667, 0.5, 0.4958], ["Si", 0.3333, 0.8333, 0.4958], ["Si", 0.1667, 1.0, 0.4958], ["Si", 0.3333, 0.3333, 0.4958], ["Si", 0.5, 0.6667, 0.4958], ["Si", 0.5, 0.1667, 0.4958], ["Si", 0.6667, 0.5, 0.4958], ["Si", 0.8333, 0.8333, 0.4958], ["Si", 0.6667, 1.0, 0.4958], ["Si", 0.8333, 0.3333, 0.4958], ["Si", 0.0, 0.6667, 0.4958], ["Si", 0.0, 0.1667, 0.4958], ["C", 0.1667, 0.6667, 0.4819], ["C", 0.3333, 0.0, 0.4819], ["C", 0.1667, 0.1667, 0.4819], ["C", 0.3333, 0.5, 0.4819], ["C", 0.5, 0.8333, 0.4819], ["C", 0.5, 0.3333, 0.4819], ["C", 0.6667, 0.6667, 0.4819], ["C", 0.8333, 0.0, 0.4819], ["C", 0.6667, 0.1667, 0.4819], ["C", 0.8333, 0.5, 0.4819], ["C", 0.0, 0.8333, 0.4819], ["C", 0.0, 0.3333, 0.4819], ["Si", 0.1667, 0.6667, 0.44], ["Si", 0.3333, 0.0, 0.44], ["Si", 0.1667, 0.1667, 0.44], ["Si", 0.3333, 0.5, 0.44], ["Si", 0.5, 0.8333, 0.44], ["Si", 0.5, 0.3333, 0.44], ["Si", 0.6667, 0.6667, 0.44], ["Si", 0.8333, 0.0, 0.44], ["Si", 0.6667, 0.1667, 0.44], ["Si", 0.8333, 0.5, 0.44], ["Si", 0.0, 0.8333, 0.44], ["Si", 0.0, 0.3333, 0.44], ["C", 1.0, 0.5, 0.4262], ["C", 0.1667, 0.8333, 0.4262], ["C", 0.0, 0.0, 0.4262], ["C", 0.1667, 0.3333, 0.4262], ["C", 0.3333, 0.6667, 0.4262], ["C", 0.3333, 0.1667, 0.4262], ["C", 0.5, 0.5, 0.4262], ["C", 0.6667, 0.8333, 0.4262], ["C", 0.5, 1.0, 0.4262], ["C", 0.6667, 0.3333, 0.4262], ["C", 0.8333, 0.6667, 0.4262], ["C", 0.8333, 0.1667, 0.4262], ["Si", 1.0, 0.5, 0.3842], ["Si", 0.1667, 0.8333, 0.3842], ["Si", 0.0, 0.0, 0.3842], ["Si", 0.1667, 0.3333, 0.3842], ["Si", 0.3333, 0.6667, 0.3842], ["Si", 0.3333, 0.1667, 0.3842], ["Si", 0.5, 0.5, 0.3842], ["Si", 0.6667, 0.8333, 0.3842], ["Si", 0.5, 1.0, 0.3842], ["Si", 0.6667, 0.3333, 0.3842], ["Si", 0.8333, 0.6667, 0.3842], ["Si", 0.8333, 0.1667, 0.3842], ["C", 0.1667, 0.6667, 0.3702], ["C", 0.3333, 0.0, 0.3702], ["C", 0.1667, 0.1667, 0.3702], ["C", 0.3333, 0.5, 0.3702], ["C", 0.5, 0.8333, 0.3702], ["C", 0.5, 0.3333, 0.3702], ["C", 0.6667, 0.6667, 0.3702], ["C", 0.8333, 0.0, 0.3702], ["C", 0.6667, 0.1667, 0.3702], ["C", 0.8333, 0.5, 0.3702], ["C", 0.0, 0.8333, 0.3702], ["C", 0.0, 0.3333, 0.3702], ["H", 0.1667, 0.6667, 0.3465], ["H", 0.3333, 0.0, 0.3465], ["H", 0.1667, 0.1667, 0.3465], ["H", 0.3333, 0.5, 0.3465], ["H", 0.5, 0.8333, 0.3465], ["H", 0.5, 0.3333, 0.3465], ["H", 0.6667, 0.6667, 0.3465], ["H", 0.8333, 0.0, 0.3465], ["H", 0.6667, 0.1667, 0.3465], ["H", 0.8333, 0.5, 0.3465], ["H", 0.0, 0.8333, 0.3465], ["H", 0.0, 0.3333, 0.3465], ["Si", 0.9994, 0.4969, 0.0009], ["Si", 0.1679, 0.8355, 0.0016], ["Si", 0.9977, 0.9978, 0.0003], ["Si", 0.1671, 0.3291, 0.0006], ["Si", 0.3295, 0.6615, 0.9963], ["Si", 0.3329, 0.1672, 0.0001], ["Si", 0.5002, 0.4957, 1.0], ["Si", 0.6623, 0.8281, 0.9998], ["Si", 0.5027, 0.9973, 0.9994], ["Si", 0.6662, 0.3308, 0.0009], ["Si", 0.8325, 0.6663, 0.0011], ["Si", 0.8348, 0.1652, 0.9984], ["C", 0.1667, 0.6658, 0.013], ["C", 0.3367, 0.0012, 0.0133], ["C", 0.1657, 0.1637, 0.0146], ["C", 0.3338, 0.4986, 0.0128], ["C", 0.496, 0.8278, 0.0129], ["C", 0.4996, 0.3309, 0.0142], ["C", 0.6652, 0.6642, 0.0139], ["C", 0.8297, 0.9966, 0.013], ["C", 0.6682, 0.1647, 0.0135], ["C", 0.8334, 0.4991, 0.014], ["C", 0.9993, 0.8321, 0.0147], ["C", 0.0004, 0.331, 0.0137], ["Si", 0.1671, 0.6665, 0.0554], ["Si", 0.3344, 0.0006, 0.0556], ["Si", 0.1665, 0.1661, 0.056], ["Si", 0.3336, 0.5003, 0.0552], ["Si", 0.4987, 0.8317, 0.0552], ["Si", 0.4994, 0.3326, 0.0559], ["Si", 0.6661, 0.6663, 0.0558], ["Si", 0.8323, 0.9995, 0.0553], ["Si", 0.6671, 0.166, 0.0555], ["Si", 0.8335, 0.5, 0.0559], ["Si", 0.9996, 0.833, 0.0561], ["Si", 0.9997, 0.3326, 0.0557], ["C", 0.1667, 0.5, 0.0696], ["C", 0.3333, 0.8333, 0.0696], ["C", 0.1667, 1.0, 0.0696], ["C", 0.3333, 0.3333, 0.0696], ["C", 0.5, 0.6667, 0.0696], ["C", 0.5, 0.1667, 0.0696], ["C", 0.6667, 0.5, 0.0696], ["C", 0.8333, 0.8333, 0.0696], ["C", 0.6667, 1.0, 0.0696], ["C", 0.8333, 0.3333, 0.0696], ["C", 0.0, 0.6667, 0.0696], ["C", 0.0, 0.1667, 0.0696], ["Si", 0.1667, 0.5, 0.1116], ["Si", 0.3333, 0.8333, 0.1116], ["Si", 0.1667, 1.0, 0.1116], ["Si", 0.3333, 0.3333, 0.1116], ["Si", 0.5, 0.6667, 0.1116], ["Si", 0.5, 0.1667, 0.1116], ["Si", 0.6667, 0.5, 0.1116], ["Si", 0.8333, 0.8333, 0.1116], ["Si", 0.6667, 1.0, 0.1116], ["Si", 0.8333, 0.3333, 0.1116], ["Si", 0.0, 0.6667, 0.1116], ["Si", 0.0, 0.1667, 0.1116], ["C", 0.1667, 0.6667, 0.1256], ["C", 0.3333, 0.0, 0.1256], ["C", 0.1667, 0.1667, 0.1256], ["C", 0.3333, 0.5, 0.1256], ["C", 0.5, 0.8333, 0.1256], ["C", 0.5, 0.3333, 0.1256], ["C", 0.6667, 0.6667, 0.1256], ["C", 0.8333, 0.0, 0.1256], ["C", 0.6667, 0.1667, 0.1256], ["C", 0.8333, 0.5, 0.1256], ["C", 0.0, 0.8333, 0.1256], ["C", 0.0, 0.3333, 0.1256], ["Si", 0.1667, 0.6667, 0.1675], ["Si", 0.3333, 0.0, 0.1675], ["Si", 0.1667, 0.1667, 0.1675], ["Si", 0.3333, 0.5, 0.1675], ["Si", 0.5, 0.8333, 0.1675], ["Si", 0.5, 0.3333, 0.1675], ["Si", 0.6667, 0.6667, 0.1675], ["Si", 0.8333, 0.0, 0.1675], ["Si", 0.6667, 0.1667, 0.1675], ["Si", 0.8333, 0.5, 0.1675], ["Si", 0.0, 0.8333, 0.1675], ["Si", 0.0, 0.3333, 0.1675], ["C", 1.0, 0.5, 0.1813], ["C", 0.1667, 0.8333, 0.1813], ["C", 0.0, 0.0, 0.1813], ["C", 0.1667, 0.3333, 0.1813], ["C", 0.3333, 0.6667, 0.1813], ["C", 0.3333, 0.1667, 0.1813], ["C", 0.5, 0.5, 0.1813], ["C", 0.6667, 0.8333, 0.1813], ["C", 0.5, 1.0, 0.1813], ["C", 0.6667, 0.3333, 0.1813], ["C", 0.8333, 0.6667, 0.1813], ["C", 0.8333, 0.1667, 0.1813], ["Si", 1.0, 0.5, 0.2233], ["Si", 0.1667, 0.8333, 0.2233], ["Si", 0.0, 0.0, 0.2233], ["Si", 0.1667, 0.3333, 0.2233], ["Si", 0.3333, 0.6667, 0.2233], ["Si", 0.3333, 0.1667, 0.2233], ["Si", 0.5, 0.5, 0.2233], ["Si", 0.6667, 0.8333, 0.2233], ["Si", 0.5, 1.0, 0.2233], ["Si", 0.6667, 0.3333, 0.2233], ["Si", 0.8333, 0.6667, 0.2233], ["Si", 0.8333, 0.1667, 0.2233], ["C", 0.1667, 0.6667, 0.2372], ["C", 0.3333, 0.0, 0.2372], ["C", 0.1667, 0.1667, 0.2372], ["C", 0.3333, 0.5, 0.2372], ["C", 0.5, 0.8333, 0.2372], ["C", 0.5, 0.3333, 0.2372], ["C", 0.6667, 0.6667, 0.2372], ["C", 0.8333, 0.0, 0.2372], ["C", 0.6667, 0.1667, 0.2372], ["C", 0.8333, 0.5, 0.2372], ["C", 0.0, 0.8333, 0.2372], ["C", 0.0, 0.3333, 0.2372], ["H", 0.1667, 0.6667, 0.261], ["H", 0.3333, 0.0, 0.261], ["H", 0.1667, 0.1667, 0.261], ["H", 0.3333, 0.5, 0.261], ["H", 0.5, 0.8333, 0.261], ["H", 0.5, 0.3333, 0.261], ["H", 0.6667, 0.6667, 0.261], ["H", 0.8333, 0.0, 0.261], ["H", 0.6667, 0.1667, 0.261], ["H", 0.8333, 0.5, 0.261], ["H", 0.0, 0.8333, 0.261], ["H", 0.0, 0.3333, 0.261], ["O", 0.6745, 0.8405, 0.6425], ["O", 0.8512, 0.6562, 0.7126], ["O", 0.5772, 0.2306, 0.816], ["O", 0.1619, 0.3428, 0.6445], ["O", 0.2103, 0.1356, 0.9119], ["O", 0.7234, 0.8361, 0.8288], ["Zr", 0.8651, 0.0053, 0.673], ["Zr", 0.6969, 0.3383, 0.9227], ["O", 0.4657, 0.1496, 0.6924], ["Zr", 0.0394, 0.3758, 0.6749], ["O", 0.6189, 0.4323, 0.7006], ["O", 0.8299, 0.6687, 0.9642], ["Zr", 0.1645, 0.3694, 0.865], ["O", 0.1945, 0.8416, 0.7025], ["O", 0.3165, 0.6531, 0.9603], ["O", 0.3673, 0.6969, 0.7516], ["O", 0.1796, 0.4024, 0.9143], ["Zr", 0.6652, 0.6654, 0.9341], ["O", 0.4603, 0.4671, 0.7567], ["Zr", 0.4952, 0.3508, 0.7879], ["O", 0.6591, 0.3603, 0.6457], ["O", 0.5673, 0.4697, 0.8279], ["O", 0.2888, 0.5954, 0.8714], ["Ga", 0.1518, 0.0105, 0.9446], ["O", 0.7188, 0.3619, 0.8711], ["Zr", 0.9529, 0.5781, 0.8713], ["O", 0.1645, 0.8478, 0.965], ["O", 0.1556, 0.7838, 0.8623], ["O", 0.3425, 0.6751, 0.6426], ["O", 0.8911, 0.3364, 0.9123], ["Zr", 0.177, 0.9863, 0.8769], ["O", 0.109, 0.6214, 0.9085], ["O", 0.5685, 0.2543, 0.757], ["O", 0.4904, 0.6088, 0.7095], ["O", 0.6842, 0.9969, 0.8672], ["O", 0.1069, 0.5355, 0.7944], ["O", 0.2475, 0.9065, 0.7995], ["O", 0.1576, 0.0204, 0.7516], ["O", 0.9914, 0.9927, 0.6431], ["O", 0.3285, 0.326, 0.8706], ["Zr", 0.8038, 0.216, 0.8732], ["Zr", 0.654, 0.6011, 0.7349], ["O", 0.388, 0.7682, 0.8221], ["O", 0.6682, 0.3332, 0.9649], ["O", 0.1423, 0.3199, 0.8228], ["Zr", 0.0156, 0.6759, 0.9387], ["O", 0.6392, 0.1324, 0.909], ["Ga", 0.312, 0.5116, 0.7323], ["O", 0.0738, 0.7106, 0.7595], ["O", 0.5182, 0.3416, 0.9081], ["O", 0.5084, 0.4908, 0.9634], ["O", 0.3366, 0.1575, 0.644], ["O", 0.8515, 0.3395, 0.7707], ["Zr", 0.1361, 0.003, 0.7978], ["Zr", 0.7611, 0.6642, 0.8238], ["O", 0.5183, 0.9926, 0.9634], ["O", 0.829, 0.5669, 0.9127], ["Zr", 0.6567, 0.1577, 0.7857], ["Zr", 0.9218, 0.5474, 0.7817], ["O", 0.3227, 0.1714, 0.9633], ["Zr", 0.5631, 0.8639, 0.7322], ["O", 0.9113, 0.8346, 0.7941], ["O", 0.2873, 0.2823, 0.7049], ["O", 0.8357, 0.6695, 0.6435], ["O", 0.4309, 0.82, 0.9073], ["O", 0.8198, 0.1431, 0.809], ["O", 0.59, 0.943, 0.7786], ["Ga", 0.3028, 0.6166, 0.9182], ["O", 0.5052, 0.9931, 0.6423], ["Zr", 0.3458, 0.9471, 0.671], ["O", 0.4415, 0.8411, 0.6943], ["Zr", 0.0486, 0.8328, 0.7261], ["O", 0.4669, 0.5731, 0.9157], ["O", 0.9998, 0.4936, 0.9638], ["O", 0.3055, 0.205, 0.8018], ["O", 0.0662, 0.8611, 0.9138], ["O", 0.4895, 0.5051, 0.6462], ["O", 0.162, 0.3557, 0.753], ["Zr", 0.4311, 0.3198, 0.6739], ["O", 0.9778, 0.1003, 0.7713], ["O", 0.9792, 0.498, 0.6454], ["O", 0.6507, 0.8128, 0.9626], ["O", 0.9045, 0.5864, 0.8248], ["O", 0.8454, 0.3736, 0.6964], ["Zr", 0.6106, 0.954, 0.9295], ["O", 0.9633, 0.1594, 0.8758], ["Zr", 0.3401, 0.3443, 0.9287], ["Zr", 0.1059, 0.1614, 0.7291], ["O", 0.195, 0.5025, 0.7005], ["O", 0.6923, 0.8628, 0.6977], ["O", 0.7276, 0.5484, 0.7752], ["O", 0.3849, 0.0752, 0.8656], ["O", 0.1831, 0.845, 0.6427], ["Zr", 0.5025, 0.7168, 0.6701], ["O", 0.0547, 0.9961, 0.8453], ["O", 0.8473, 0.1727, 0.9618], ["O", 0.8348, 0.7201, 0.8645], ["O", 0.6954, 0.793, 0.7539], ["O", 0.991, 0.969, 0.7053], ["Zr", 0.5001, 0.2971, 0.8602], ["O", 0.8516, 0.1647, 0.6459], ["O", 0.9978, 0.9951, 0.9645], ["O", 0.6634, 0.0842, 0.7314], ["O", 0.9717, 0.1916, 0.6996], ["Ga", 0.0119, 0.334, 0.9425], ["Zr", 0.3545, 0.8003, 0.8626], ["Zr", 0.2706, 0.7368, 0.7862], ["O", 0.9846, 0.4164, 0.8574], ["Zr", 0.8308, 0.9316, 0.8685], ["O", 0.7371, 0.8517, 0.9096], ["Zr", 0.8155, 0.5237, 0.6726], ["Zr", 0.6468, 0.2464, 0.716], ["O", 0.1644, 0.3229, 0.9641], ["Zr", 0.7857, 0.9411, 0.7892], ["Zr", 0.0276, 0.3077, 0.789]]}, "definitions": "The barrier for holes is the channel's valence edge less the insulator's, and that for electrons is the insulator's conduction edge less the channel's. By our own rule, the glass's valence edge passes over one filled level for every 20 anions, which in oxides usually puts it 0.2 to 0.7 eV under the highest, and with nitrogen can put it further. Its conduction edge passes over up to as many empty levels that are spread over fewer than ten atoms.", "run_times": ["r²SCAN and HSE06 on the channel's crystal (8 atoms): 8 s on 16 vCPUs (Intel Xeon).", "melt, quench and vibrations of the glass with PET-MAD, 6 runs (103 atoms): 2,707 to 3,228 s each on 4 vCPUs (AMD EPYC).", "r²SCAN relaxation of the glass in the DFT code, 6 runs (103 atoms): 132 to 308 s each on 16 vCPUs (AMD EPYC).", "levels of the glass in the DFT code, once with HSE06 and twice with dielectric-dependent PBE0, 6 runs (103 atoms): 269 to 403 s each on 16 vCPUs (AMD EPYC, Intel Xeon).", "melt and quench of the insulator on the channel with PET-MAD, 10 runs (283 atoms): 872 to 1,449 s each on 16 vCPUs (AMD EPYC, Intel Xeon).", "r²SCAN relaxation of the stack in the DFT code, 10 runs (379 atoms): 278 to 440 s each on 16 vCPUs (Intel Xeon)."]}